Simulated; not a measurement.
{"what": "the Ti 2p, Hf 4f and O 1s XPS lines at a defect", "defect": "a vacancy of N", "place": "in the electrode's outer plane at interface 1", "stack": "amorphous HfO₂ between TiN(001) electrodes with 5.2 more O per nm²", "series": ["XPS lines: The electrode's outermost N site at interface 1, in a stack of amorphous HfO₂ between TiN(001) electrodes with 5.2 more O per nm², by what takes it", "XPS lines: A vacancy of N, in a stack of amorphous HfO₂ between TiN(001) electrodes with 5.2 more O per nm², by its depth"], "model": "The clean cell has 301 atoms and an area of 116 Å², with sides of 10.8 and 10.8 Å. It repeats the electrode and the oxide with no vacuum, so it's a shorted capacitor with two interfaces, whose outer planes of metal are 20.0 Å apart. The electrode is 5 atomic planes of rock-salt TiN(001). It has r²SCAN's lattice. The oxide has 6 O atoms beyond its formula for each interface. So thin a glass lies partly in layers along the electrodes. In r²SCAN this glass's bands lie about 0.3 eV higher in its middle than near its faces, which a charged defect feels. The learned potential PET-MAD melted the oxide and cooled it over 19 ps to its bulk's density, with springs that kept the electrode whole and the layers from mixing. r²SCAN took the lowest of 3 such stacks, tried 14 local disturbances on it (none of the last round lowered it by over 0.06 eV), and relaxed its atoms and period. It is one model, and a real interface has many structures. A barrier comes from a straight line through the oxide's inner potentials, extended towards the metal, though in a glass they can bend. ", "method": "XPS binding energies by ΔSCF in VASP 6.6.1, with plane waves to 420 eV and PAW potentials, in the meta-GGA r²SCAN, the meta-GGA LAK and the GGA PBEsol, each self-consistent. A binding energy is the total energy with one core electron taken from one atom, less the ground state's, with the atoms held. The valence electrons relax about the hole. The hole is spherical and has no spin, and the other core electrons are frozen, so there are no multiplets, spin–orbit splittings, satellites or widths. The structures were relaxed beforehand in our DFT code's r²SCAN. The runs have the one k-point (¼, ¼, 0), 0.2 eV of Gaussian smearing and no spin. The electron goes to the Fermi level, so the cell stays neutral. The hole's periodic images are removed by this study's own model of a Gaussian charge between grounded plates, with the oxide's calculated optical permittivity. The metal's electrons screen the hole, partly on its own atom, whose gain is counted in the bands within about 1 eV of the Fermi level. Holes are made only in the metal and within about 5.5 Å of it, since in so small a cell a further one and its images can pull the oxide's conduction band down to the Fermi level. The defect has the lowest form that a search found near its site, from starts that were built by rule or proposed by learned potentials. It's named as it was built, and its bonds show what it became. Only a few of the added and near atoms have a hole. Most near ones were picked for a bond to an added atom or for the largest change of their potential in our DFT code, so they aren't typical. The Fermi level sets its charge. Its own images are removed by that model too, with the static permittivity and a charge that is fitted to the far atoms' levels. The PAW files are Hf_sv_GW, N, O and Ti_sv. Where mixing didn't settle, a run went on by direct minimisation, and any error from FEXCP is that first try's.", "known_errors": "Against measurements, this study's HSE06 values (r²SCAN's at metals) were off on average by 0.32 eV (28.4%) in 55 shifts of atoms at interfaces or defects (with the right sign in 50 of the 51 of 0.3 eV or more), 0.33 eV (12.1%) in 16 shifts between layers (with the right sign in 16 of the 16 of 0.3 eV or more) and 0.42 eV (42% of a typical shift of 1 eV) in 38 lines counted from another element's or from a metal's Fermi level. Our marks are 25% with nine right signs in ten for each of the first two groups, and 0.5 eV for the third. By those, the first misses. Without GeO₂'s values, whose miss led us to change Ge's PAW file, the first group was 0.29 eV (26.6%) off, and the first misses. 49 more measured values have no calculated one. A measured peak's assignment to a bonding is itself often inferred, and some were measured on another shell, as Ga's and Ge's 3d. Of the shifts in the first two groups, O's 12 were 0.50 eV (32.1%) off. As a test of the frozen core, HSE06's shifts between gas molecules were set against all-electron ΔSCF in PySCF: Ti 2p was, in one shift, 0.29 eV (7%) too large; Hf 4f was, on average over 3 shifts, 0.29 eV (21%) too large; O 1s was, on average over 15 shifts, 0.02 eV (1%) off. The oxide's binding energies include this model's interface dipole, and are probably too high: against 18 measurements, such stacks' barriers for electrons in our DFT code's HSE06 were 0.8 eV off on average (25%) with oxidised interfaces and 1.3 eV (42%) with stoichiometric ones, mostly too low. In r²SCAN, in two stacks on Ru, a 4 × 4 mesh of k-points lowered the metal's line by 0.12 to 0.13 eV, which can be most of a metal atom's shift, and six of the oxide's by up to 0.06 eV (6% of a shift of 1 eV). In four stacks, twice the area moved eight of the oxide's lines by −0.07 to +0.12 eV. It raised most those whose hole draws part of an electron into the oxide, as happens where the barrier is low. ", "notes": ["With the defect, O188 lies 2.9 Å from its own site in the clean stack; O188 has moved onto the site of N114.", "In r²SCAN this glass's bands lie about 0.3 eV higher in its middle than near its faces, which a charged defect feels. "], "conventions": "A shift is positive where the binding energy is higher, and counts from a layer's mean line in the clean stack: Ti 2p from that of the electrode and Hf 4f and O 1s from that of the amorphous HfO₂. A mean line is that of the layer's regular inner atoms, with their mean initial state and the mean screening of up to three of them. In the oxide they are those 3 to 5.5 Å from the metal, which screens them more than it would a thick film, and so unevenly that this zero is uncertain by a few tenths of an eV. A shift's initial-state part is that of the core's Kohn–Sham level in the ground state, and its final-state part is the rest, which comes from how the hole is screened. Each binding energy is calculated as a difference from the same line in a gas, and put on an absolute scale by the measured Ti 2p₃/₂ at 465.4 eV in TiCl₄ (as given in Kahk, Faraday Discuss., 236, 364, 2022) and O 1s at 539.9 eV in H₂O (as given in Huang, J. Chem. Theory Comput., 20, 7990, 2024). A shift uses no measured value. Bader charges are our DFT code's, in r²SCAN, without the hole. Atoms keep their numbers in the clean stack. A depth counts from the plane that divides two layers, which an interface's own atoms can lie on either side of. Added atoms follow the last. A change is an atom's binding energy with the defect, less its own in the clean stack. Places in Å count from the defect's centre, with z across the layers.", "mean_lines_of_the_clean_stack": [{"line": "Ti 2p", "layer": "electrode", "inner_atoms": 13, "of_which_a_hole_counts_in_the_mean": 1, "shift_eV": "the zero", "Ti 2p₃/₂ binding energy from the Fermi level, eV": {"r²SCAN": 455.06, "LAK": 454.93, "PBEsol": 455.51}, "standard_deviation_of_their_initial_state_shifts_in_PBEsol_eV": 0.03}, {"line": "Hf 4f", "layer": "amorphous HfO₂", "inner_atoms": 15, "of_which_a_hole_counts_in_the_mean": 3, "shift_eV": "the zero", "Hf 4f binding energy from the Fermi level, less that of gaseous HfF₄ from the vacuum, eV": {"r²SCAN": -8.79, "LAK": -8.65, "PBEsol": -8.79}, "standard_deviation_of_their_initial_state_shifts_in_PBEsol_eV": 0.24, "part of the line that is screening by the other layers, in the continuum model, eV": -0.33}, {"line": "O 1s", "layer": "amorphous HfO₂", "inner_atoms": 31, "of_which_a_hole_counts_in_the_mean": 3, "shift_eV": "the zero", "O 1s binding energy from the Fermi level, eV": {"r²SCAN": 530.04, "LAK": 530.01, "PBEsol": 530.18}, "standard_deviation_of_their_initial_state_shifts_in_PBEsol_eV": 0.27, "part of the line that is screening by the other layers, in the continuum model, eV": -0.31}], "the_same_atoms_in_the_clean_stack": [{"atom": "Ti126", "place": "in the electrode's outer plane at interface 1", "bonds_angstrom": {"O265": 1.808, "N106": 2.102, "N122": 2.129, "N115": 2.132, "N114": 2.19, "N92": 2.398}, "bader_charge": 2.06, "Ti 2p shift, eV": {"r²SCAN": 1.01, "LAK": 1.06, "PBEsol": 0.86}, "parts_of_PBEsol's_shift_eV": {"initial_state": 0.57, "final_state": 0.29}, "Ti 2p₃/₂ binding energy from the Fermi level, eV": {"r²SCAN": 456.07, "LAK": 455.99, "PBEsol": 456.36}}, {"atom": "Hf262", "place": "2.7 Å into the amorphous HfO₂ from the electrode's outer plane at interface 1", "bonds_angstrom": {"O282": 2.065, "O293": 2.089, "O295": 2.106, "O188": 2.116, "O233": 2.21, "O265": 2.266, "O252": 2.457, "N114": 2.821}, "bader_charge": 2.72, "Hf 4f shift, eV": {"r²SCAN": 0.28, "LAK": 0.31, "PBEsol": 0.25}, "parts_of_PBEsol's_shift_eV": {"initial_state": 0.43, "final_state": -0.18}, "Hf 4f binding energy from the Fermi level, less that of gaseous HfF₄ from the vacuum, eV": {"r²SCAN": -8.5, "LAK": -8.33, "PBEsol": -8.54}, "its_gain_of_electrons_with_the_hole_in_r²SCAN": 0.15}, {"atom": "O188", "place": "2.0 Å into the amorphous HfO₂ from the electrode's outer plane at interface 1", "bonds_angstrom": {"Ti125": 1.807, "Hf262": 2.116, "Hf199": 2.416}, "bond_angles_degrees": [90, 113, 130], "bader_charge": -1.2, "O 1s shift, eV": {"r²SCAN": -0.34, "LAK": -0.33, "PBEsol": -0.35}, "parts_of_PBEsol's_shift_eV": {"initial_state": 0.38, "final_state": -0.73}, "O 1s binding energy from the Fermi level, eV": {"r²SCAN": 529.7, "LAK": 529.68, "PBEsol": 529.83}, "its_gain_of_electrons_with_the_hole_in_r²SCAN": 0.0}], "with_the_defect": [{"place": "in the electrode's outer plane at interface 1", "new_bonds_angstrom": {"Ti96–O188": 2.05, "Ti118–O188": 2.2, "Ti119–O188": 2.2, "Ti126–O188": 2.23}, "broken_bonds_angstrom": {"O188–Hf199": 4.76, "O188–Hf262": 3.1}, "atoms_with_a_hole": [{"atom": "Ti126", "which": "2.2 Å from the defect's centre", "place": "in the electrode's outer plane at interface 1", "bonds_angstrom": {"N106": 2.017, "O265": 2.066, "N122": 2.089, "N115": 2.152, "N92": 2.201, "O188": 2.234}, "bader_charge": 2.04, "Ti 2p shift, eV": {"r²SCAN": 0.94, "LAK": 0.98, "PBEsol": 0.81}, "parts_of_PBEsol's_shift_eV": {"initial_state": 1.0, "final_state": -0.19}, "Ti 2p₃/₂ binding energy from the Fermi level, eV": {"r²SCAN": 456.0, "LAK": 455.91, "PBEsol": 456.32}, "change_eV": {"r²SCAN": -0.07, "LAK": -0.08, "PBEsol": -0.05}, "parts_of_PBEsol's_change_eV": {"initial_state": 0.43, "final_state": -0.48}}, {"atom": "Hf262", "which": "3.0 Å from the defect's centre", "place": "2.9 Å into the amorphous HfO₂ from the electrode's outer plane at interface 1", "bonds_angstrom": {"O233": 2.046, "O282": 2.069, "O265": 2.087, "O295": 2.106, "O293": 2.119, "O252": 2.192}, "bader_charge": 2.7, "Hf 4f shift, eV": {"r²SCAN": 0.24, "LAK": 0.26, "PBEsol": 0.21}, "parts_of_PBEsol's_shift_eV": {"initial_state": 0.43, "final_state": -0.22}, "Hf 4f binding energy from the Fermi level, less that of gaseous HfF₄ from the vacuum, eV": {"r²SCAN": -8.54, "LAK": -8.39, "PBEsol": -8.58}, "its_gain_of_electrons_with_the_hole_in_r²SCAN": 0.33, "change_eV": {"r²SCAN": -0.04, "LAK": -0.05, "PBEsol": -0.04}, "parts_of_PBEsol's_change_eV": {"initial_state": 0.0, "final_state": -0.04}}, {"atom": "O188", "which": "0.1 Å from the defect's centre", "place": "in the electrode's outer plane at interface 1", "bonds_angstrom": {"Ti96": 2.053, "Ti125": 2.146, "Ti119": 2.196, "Ti118": 2.201, "Ti126": 2.234}, "bader_charge": -1.39, "O 1s shift, eV": {"r²SCAN": 0.77, "LAK": 0.79, "PBEsol": 0.71}, "parts_of_PBEsol's_shift_eV": {"initial_state": 1.61, "final_state": -0.9}, "O 1s binding energy from the Fermi level, eV": {"r²SCAN": 530.81, "LAK": 530.8, "PBEsol": 530.89}, "change_eV": {"r²SCAN": 1.11, "LAK": 1.12, "PBEsol": 1.06}, "parts_of_PBEsol's_change_eV": {"initial_state": 1.23, "final_state": -0.17}}], "near_atoms_angstrom": {"O188": [0.06, 0.0, -0.1], "Ti96": [0.02, 0.04, -2.15], "Ti125": [0.43, -2.11, -0.1], "Ti126": [-2.1, -0.45, 0.21], "Ti119": [-0.42, 2.14, 0.0], "Ti118": [2.19, 0.49, 0.18], "O295": [-0.53, 1.7, 1.82], "O265": [-1.26, -0.9, 2.04], "N92": [-2.07, -0.39, -1.99], "N91": [0.42, -2.05, -2.04], "N113": [2.46, -1.6, 0.0], "N84": [2.08, 0.46, -2.04], "N122": [-1.67, -2.47, -0.05], "N85": [-0.42, 2.12, -2.06], "O282": [2.09, 0.54, 2.07], "N115": [-2.51, 1.65, -0.06], "Hf262": [0.28, 0.15, 2.99]}, "PBEsol's initial-state changes of the near atoms' lines, with no hole, eV": {"O188 1s": 1.23, "Ti96 2p": 0.0, "Ti125 2p": -0.15, "Ti126 2p": 0.43, "Ti119 2p": 0.14, "Ti118 2p": 0.14, "O295 1s": 0.15, "O265 1s": 0.28, "N92 1s": 0.22, "N91 1s": 0.41, "N113 1s": 0.17, "N84 1s": 0.08, "N122 1s": 0.17, "N85 1s": 0.13, "O282 1s": 0.15, "N115 1s": 0.1, "Hf262 4f": 0.0}}], "agreement_of_the_functionals_on_the_changes": {"margin": 0.1, "all methods": {"on_each_atom's_sign": {"agree": 1, "disagree": 0, "too_close_to_tell": 2}, "on_each_pair's_order": {"agree": 2, "disagree": 0, "too_close_to_tell": 1}}, "LAK against r²SCAN": {"on_each_atom's_sign": {"agree": 1, "disagree": 0, "too_close_to_tell": 2}, "on_each_pair's_order": {"agree": 2, "disagree": 0, "too_close_to_tell": 1}, "mean_difference": -0.00333, "mean_absolute_difference_as_percent_of_the_mean_size": 2.5, "mean_absolute_difference_in_changes_between_atoms_as_percent_of_their_mean_size": 1.7}, "PBEsol against r²SCAN": {"on_each_atom's_sign": {"agree": 1, "disagree": 0, "too_close_to_tell": 2}, "on_each_pair's_order": {"agree": 2, "disagree": 0, "too_close_to_tell": 1}, "mean_difference": -0.01, "mean_absolute_difference_as_percent_of_the_mean_size": 5.7, "mean_absolute_difference_in_changes_between_atoms_as_percent_of_their_mean_size": 5.9}}, "median minutes for one hole on 32 CPUs, with each functional starting from the last one's orbitals": {"PBEsol": 16.1, "r²SCAN": 13.2, "LAK": 11.4}, "run_times": ["single points of the ground state in VASP, in PBEsol, then r²SCAN, then LAK, 2 runs (300 to 301 atoms): 2,214 to 3,814 s each on 32 vCPUs (AMD EPYC, Intel Xeon).", "single points with a core hole in VASP, in PBEsol, then r²SCAN, then LAK, 13 runs (300 to 301 atoms): 1,763 to 3,676 s each on 32 vCPUs (AMD EPYC, Intel Xeon)."]}